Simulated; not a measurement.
{"formula": "LaCuMnSe3", "space_group": "P2_1/m", "property": "phonon spectrum", "method": {"name": "harmonic phonons by finite displacements in r²SCAN", "program": "The DFT code for the forces and phonopy 4.13 for the interpolation, with our own scripts for the force constants and sums", "known_error": "In our tests of r²SCAN on magnetic insulators, mostly with a U, the highest optical frequency at Γ, without any longitudinal shift, was typically 1% from the measured one and at worst 35% (17 crystals), and the entropy, which lacks the spins' part, up to 22% too low (4)."}, "notes": ["The force constants are from frozen waves at 8 distinct wavevectors, on a superlattice that is at least 8 Å across.", "Its magnetic state has less symmetry than its space group, as has any distortion that comes with it, which can split modes, and where it makes two kinds of one named point, the softer is listed.", "The LO–TO splitting is from Born charges and ε∞ found by perturbation theory with PBEsol+U, on the crystal as relaxed in PBEsol+U, with a U of 3.9 eV on Mn, so the longitudinal modes and the highest frequency are less sure than the rest.", "The optical frequencies at Γ are without the shift of the longitudinal modes.", "On a superlattice under 10 Å across the displacements may be off by 5% or more, since it has few of the long waves on which they rest.", "The sums over the modes are given whether or not the crystal survives to each temperature, and leave out anharmonicity, thermal expansion and the spins' part.", "An instability between the calculated wavevectors could be missed, as could a weak one to a uniform strain.", "The Debye temperature is that of a Debye spectrum with the same mean frequency, and can lie far from the usual one, which rests on the sound waves.", "The dispersion's lines are in the reciprocal axes of the conventional cell, and run from Γ up to the wave that doubles the primitive cell. A point with * is interpolated, which is least sure for the lowest branches, and can make a real mode imaginary. At ζ = 0 the longitudinal modes have their shift for that direction. On a superlattice under 10 Å across, a low mode with * can be off by half or more, as one was in our test of HfVGe. The moments make some equivalent directions unlike. Each line is only one of those, and its indices don't say which.", "Wavevectors q are in the reciprocal axes of the conventional cell.", "The remaining notes are on the crystal's structure and ground state.", "r²SCAN can choose the wrong magnetic order, or give one to a crystal that really has none."], "caution": "The crystal's structure or ground state is in some doubt; see the notes after the results.", "values": {"has_imaginary_modes": false, "highest_frequency_cm-1": 208, "optical_frequencies_at_gamma_cm-1": [51, 53, 58, 62, 71, 84, 86, 93, 96, 102, 103, 107, 113, 114, 118, 124, 129, 134, 137, 138, 138, 148, 149, 156, 157, 165, 165, 173, 176, 180, 180, 190, 190], "highest_longitudinal_frequency_at_gamma_cm-1": 202, "frequencies_at_zone_boundary_cm-1": {"q = (1/2, 0, 1/2)": [25, 46, 54, 56, 57, 65, 73, 76, 76, 84, 92, 93, 96, 100, 106, 117, 119, 120, 122, 124, 127, 134, 139, 140, 140, 147, 148, 164, 168, 172, 180, 186, 188, 197, 197, 202], "q = (0, 0, 1/2)": [34, 36, 40, 41, 54, 68, 69, 72, 79, 82, 92, 95, 96, 100, 103, 113, 113, 117, 124, 130, 131, 138, 139, 139, 150, 153, 159, 167, 169, 171, 173, 177, 180, 184, 196, 208], "q = (1/2, 0, 0)": [38, 39, 42, 48, 56, 69, 72, 75, 75, 77, 92, 92, 97, 106, 108, 116, 117, 119, 123, 124, 128, 137, 138, 138, 148, 151, 159, 167, 169, 172, 175, 178, 189, 189, 196, 200], "q = (0, 1/2, 0)": [64, 64, 73, 74, 76, 76, 82, 83, 88, 88, 92, 93, 99, 102, 102, 102, 122, 122, 129, 129, 147, 148, 153, 154, 155, 155, 164, 165, 170, 170, 174, 174, 187, 187, 191, 191], "q = (1/2, 1/2, 0)": [65, 65, 76, 78, 78, 79, 84, 84, 86, 86, 91, 93, 101, 101, 112, 113, 116, 119, 131, 131, 144, 144, 153, 153, 155, 156, 163, 163, 172, 172, 174, 174, 182, 183, 188, 189], "q = (0, 1/2, 1/2)": [66, 66, 74, 75, 77, 78, 82, 83, 88, 89, 93, 93, 96, 99, 101, 101, 117, 117, 127, 127, 142, 143, 151, 152, 160, 161, 169, 169, 172, 172, 178, 178, 187, 187, 189, 189], "q = (1/2, 1/2, 1/2)": [67, 67, 76, 77, 78, 79, 82, 82, 85, 85, 93, 96, 100, 100, 114, 114, 117, 119, 126, 127, 146, 146, 151, 152, 158, 159, 168, 168, 169, 170, 172, 172, 184, 184, 188, 188]}, "dispersion_cm-1": {"(ζ, 0, 0)": {"ζ = 0": [0, 0, 0, 53, 53, 58, 62, 71, 84, 86, 93, 96, 102, 104, 107, 113, 114, 118, 124, 134, 137, 137, 138, 146, 149, 156, 156, 165, 165, 173, 176, 180, 181, 190, 190, 193], "ζ = 1/4*": [23, 24, 32, 55, 58, 64, 66, 67, 80, 84, 90, 94, 99, 104, 107, 116, 117, 119, 125, 125, 135, 137, 137, 146, 149, 149, 160, 163, 168, 173, 175, 180, 186, 188, 194, 197], "ζ = 1/2": [38, 39, 42, 48, 56, 69, 72, 75, 75, 77, 92, 92, 97, 106, 108, 116, 117, 119, 123, 124, 128, 137, 138, 138, 148, 151, 159, 167, 169, 172, 175, 178, 189, 189, 196, 200]}, "(0, ζ, 0)": {"ζ = 0": [0, 0, 0, 51, 53, 58, 62, 71, 84, 86, 93, 96, 102, 103, 107, 114, 117, 118, 126, 129, 134, 137, 138, 148, 149, 156, 157, 165, 165, 173, 176, 180, 181, 190, 190, 199], "ζ = 1/4*": [43, 50, 61, 63, 64, 77, 79, 83, 89, 95, 97, 101, 103, 105, 107, 111, 115, 116, 124, 128, 140, 142, 142, 146, 151, 157, 161, 164, 166, 167, 171, 175, 184, 186, 186, 201], "ζ = 1/2": [64, 64, 73, 74, 76, 76, 82, 83, 88, 88, 92, 93, 99, 102, 102, 102, 122, 122, 129, 129, 147, 148, 153, 154, 155, 155, 164, 165, 170, 170, 174, 174, 187, 187, 191, 191]}, "(0, 0, ζ)": {"ζ = 0": [0, 0, 0, 51, 53, 58, 62, 71, 84, 86, 93, 96, 102, 106, 107, 113, 114, 118, 124, 129, 134, 137, 138, 147, 149, 152, 156, 160, 165, 173, 176, 180, 181, 187, 190, 202], "ζ = 1/4*": [20, 21, 40, 48, 52, 54, 66, 73, 83, 84, 93, 95, 101, 103, 107, 113, 113, 117, 124, 129, 131, 137, 138, 144, 149, 153, 156, 164, 169, 171, 173, 178, 183, 185, 193, 205], "ζ = 1/2": [34, 36, 40, 41, 54, 68, 69, 72, 79, 82, 92, 95, 96, 100, 103, 113, 113, 117, 124, 130, 131, 138, 139, 139, 150, 153, 159, 167, 169, 171, 173, 177, 180, 184, 196, 208]}}, "density_of_states": {"bin_width_cm-1": 20, "percent_of_modes": [0, 2, 5, 13, 16, 13, 12, 13, 15, 11, 0]}, "mean_frequency_cm-1": 123, "mean_frequency_by_element_cm-1": {"La": 104, "Cu": 119, "Mn": 118, "Se": 133}, "debye_temperature_of_the_mean_frequency_K": 237, "widest_gap_cm-1": 0, "zero_point_energy_meV_per_atom": 23.0, "vibrational_free_energy_meV_per_atom": {"50 K": 22, "100 K": 17, "200 K": -8, "298 K": -44, "600 K": -200, "1000 K": -466}, "vibrational_entropy_J_per_K_mol_atoms": {"50 K": 5.3, "100 K": 15.8, "200 K": 30.7, "298 K": 40.1, "600 K": 57.3, "1000 K": 69.9}, "isochoric_heat_capacity_J_per_K_mol_atoms": {"50 K": 10.5, "100 K": 19.0, "200 K": 23.2, "298 K": 24.1, "600 K": 24.7, "1000 K": 24.9}, "isochoric_specific_heat_at_298_K_J_per_g_K": 0.293, "mean_on_site_force_constant_N_per_m": {"La": 102, "Cu": 61, "Mn": 50, "Se": 91}, "rms_displacement_along_one_axis_at_298_K_Å": {"La": 0.093, "Cu": 0.122, "Mn": 0.12, "Se": 0.097}, "rms_displacement_along_one_axis_at_0_K_Å": {"La": 0.037, "Cu": 0.052, "Mn": 0.054, "Se": 0.043}, "rms_displacement_by_axis_at_298_K_Å": {"La": {"a": 0.1, "b": 0.079, "c": 0.096}, "Cu": {"a": 0.133, "b": 0.119, "c": 0.108}, "Mn": {"a": 0.12, "b": 0.123, "c": 0.118}, "Se": {"a": 0.101, "b": 0.093, "c": 0.095}}}, "structure": {"cell": {"a": 7.999, "b": 4.011, "c": 8.756, "beta": 103.53}, "sites": [["La", "2e", 0.1911, 0.25, 0.244], ["Cu", "2e", 0.0772, 0.25, 0.5791], ["Mn", "2e", 0.6646, 0.25, 0.1546], ["Se", "2e", 0.1014, 0.25, 0.8641], ["Se", "2e", 0.5657, 0.25, 0.8433], ["Se", "2e", 0.7589, 0.25, 0.4765]], "relaxed_in": "r²SCAN", "starting_structure": "a calculated one from the Alexandria database"}, "ground_state": {"method": "r²SCAN", "program": "dft", "energy_above_hull_meV_per_atom": 24, "magnetic_order": "antiferromagnetic"}, "notes_on_the_results": {"notes": ["The zone's boundary is listed only where a wave doubles the cell. The softest mode there has 55% of its kinetic energy on Se and 31% on Cu.", "The spectrum has no gap wider than 6 cm⁻¹.", "The forces are those of its calculated antiferromagnetic order at 0 K.", "The remaining notes are on the crystal's structure and ground state.", "Without a U, the gap in r²SCAN of a compound with moments on an open d shell can be several times too narrow."]}, "run_times": {"this_property": ["r²SCAN single point, 163 runs (spin-polarised): from 31 s (24 atoms, 48 k-points) to 2.2 min (48 atoms, 24 k-points) on 16 vCPUs, summing to 3.5 h.", "PBEsol+U single point, 3 runs (24 atoms, spin-polarised): from 9 s (3×3×3 k-mesh) to 39 s (80 k-points) on 16 vCPUs (AMD EPYC), summing to 87 s.", "PBEsol+U relaxation (24 atoms, 36 k-points, spin-polarised, 5 steps): 35 s on 16 vCPUs (AMD EPYC).", "PBEsol+U single point with band energies, 2 runs (24 atoms, 80 k-points, spin-polarised): 44 s (bands at 14 k-points) and 2.2 min (bands at 144 k-points) on 16 vCPUs (AMD EPYC).", "PBEsol+U DFPT permittivity and Born charges with their ground state (24 atoms, 48 k-points, further k-points of its own for the field's response, spin-polarised): 10 min on 16 vCPUs (AMD EPYC).", "phonopy, phonon spectrum and thermal properties from given force constants (12 atoms): 4 s on 4 vCPUs (AMD EPYC).", "phonopy, phonon density of states from given force constants (12 atoms): 2 s on 4 vCPUs (AMD EPYC).", "phonopy, phonon dispersion from given force constants (12 atoms): 1 s on 4 vCPUs (AMD EPYC).", "Together these used 60 vCPU-hours."]}}